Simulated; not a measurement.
{"formula": "In2O3", "crystal": "In2O3", "space_group": "Ia-3", "property": "how much a point defect lowers the lattice thermal conductivity", "of": {"defect": "Bi on In's site", "site": "24d (0.2838, 0, 0.25)", "charge": 2, "unpaired_electrons": 0, "guest's_distance_from_that_site_in_r²SCAN_Å": 0.03, "masses_amu": {"Bi": 209.0, "In": 114.8}, "1e20_per_cm3_as_percent_of_the_atoms": 0.13}, "series": ["Defects on In's site in In2O3, at a charge of +2, as scatterers of heat", "Bi on In's site in In2O3, at each charge, as a scatterer of heat", "Bi on In's site in different crystals, at a charge of +2, as a scatterer of heat"], "method": {"programs": "VASP 6.6.1 for the forces, phono3py 4.13 for three-phonon scattering and the Boltzmann equation, FourPhonon 1.3 for four-phonon scattering, and our own scripts for the sum over the three lowest branches, isotope scattering (by Tamura's formula), relaxations, force constants and T-matrix", "steps": ["The defect's spin and starting structure were taken from a separate search of ours in VASP, among several structures. By that search's energies in r²SCAN, set against HSE06's band edges, this is its stable charge for Fermi levels from 0 to 1.57 eV above the valence-band top, in a gap of 2.61 eV.", "It was relaxed in r²SCAN in supercells of 80 and 160 sites, and from r²SCAN's structure in HSE06 and in PBEsol in 80, each at that method's own lattice constants, in a uniform background charge. Its distances and stretching constants are given for the large supercell in r²SCAN, and for the small one in the other two.", "In each of those, force constants were calculated for the guest and its first neighbours, and for any far-moved or spin-bearing atoms and their neighbours, by moves of ±0.02 Å, with symmetry used for equivalent atoms. In r²SCAN's small supercell that was done for the nearest 13 atoms, out to about the second neighbours, and every method takes the outer ones' part from there. HSE06 and PBEsol take the change from the small supercell to the large one from r²SCAN. Further out, to about 9 Å, the change in the force constants comes from the defect's strain and the pure crystal's third-order constants.", "Each phonon's rate of scattering is the T-matrix's, which holds to all orders for one defect in an endless crystal (after Mingo and others, 2010). It's averaged over the defect's orientations, multiplied by the concentration, and added to the phonon's other rates. A rate that is given for a frequency is a weighted mean over the phonons within about 12% of it, each scaled to it as the fourth power (or within about 20% and as the square, for the pure crystal's). So near a sharp resonance it can be far from the rate at that very frequency. Mass and bonds interfere, so their separate parts don't add up to the whole. A resonance here is a frequency at which one scattering channel's phase shift rises through an odd multiple of π/2, where that channel scatters as strongly as it can. It may be sharp or very broad, and is counted only if the shift goes on by at least 0.1π before it falls back. The shifts are found with the crystal's spectrum smoothed over about 0.2% of its highest frequency, so a resonance that needs a sharper feature of that spectrum, such as a flat band's edge, isn't counted. In 200 tests on coarser grids of frequencies and wavevectors, 96% gave the same result within 3%. In the others the lowest resonance moved by up to 60%, or was found on only one grid.", "The pure crystal was relaxed in each method, at 0 K and with no thermal expansion. HSE06's was relaxed in r²SCAN with the hybrid's change in the forces and stress added, as found in a supercell of 80 atoms.", "Its harmonic force constants come from moving each atom by ±0.02 Å, in r²SCAN in a supercell of 160 atoms. HSE06's and PBEsol's are those, plus the method's own difference from r²SCAN in 80 atoms. Each supercell has one k-point, away from Γ, and a cutoff of 420 eV. The dipoles' long-range part has VASP's Born charges in PBEsol, and the electronic permittivity in r²SCAN from our DFT code. It's multiplied by 1.06 in HSE06 and 0.88 in PBEsol, as fitted to their distant force constants.", "Its third- and fourth-order constants were fitted to the forces in small, randomly shaken supercells, in r²SCAN and in PBEsol. HSE06 has no fit of its own. It takes r²SCAN's, with the third order multiplied by 1.03, the ratio of the two methods' cubic forces in one shaken supercell.", "The conductivity is the lattice's alone, with three-phonon, four-phonon and natural isotope scattering, and is a mean over directions unless one is named. Relaxation times were summed over a mesh of 343 wavevectors, except in the three lowest branches, which our own script summed over 6,000 distinct ones that crowd towards Γ. There the three- and four-phonon rates are interpolated, with the three-phonon ones near Γ calculated on meshes two and four times as fine. For longer waves than were calculated, both are taken to fall as the square of the frequency. What the full solution of the Boltzmann equation adds to the relaxation times' result was taken from a mesh of 125 wavevectors, and the tunnelling between branches was added."], "known_error": "This method missed our pass mark against measurements at 300 K. For 11 impurities that give few free carriers, r²SCAN's added thermal resistivity is typically off by a factor of 1.6, either way, where the mark was 1.5. The worst three are off by 2.5 to 3, and the conductivity itself typically by 22%. Of 21 pairs of their samples that differ clearly, 15 are in the right order. A twelfth impurity gave no result. No oxide is in that check. It's much worse for dopants that give free carriers. For five in Si, 3C-SiC and GaN, the measured added resistivity is typically four times r²SCAN's, and can be far more, probably because the carriers' own scattering is left out. So these values aren't those of a crystal with that many free carriers. The change in the force constants is cut off beyond the nearest atoms, in every method alike. Against r²SCAN's own forces for a frozen sound wave, on ten dopants, that put the bonds' part of the scattering off by about 10% in the middle of the acoustic band, and by a typical factor of 1.5 (2.7 at worst) at the lowest frequencies tested, either way. Against published calculations of 12 defects, r²SCAN's added resistivity is within 40% for nine. For three shallow dopants it's about two to four times smaller than theirs, which we haven't explained."}, "results": {"r²SCAN": {"mean_conductivity_at_300_K_without_free_carriers_W_per_m_K": {"pure": 12.9, "1e17 per cm³": 12.9, "1e18 per cm³": 12.9, "1e19 per cm³": 12.7, "1e20 per cm³": 11.8, "1e21 per cm³": 8.06}, "defects_per_cm3_that_lower_it_by": {"a tenth": 1.2e+20, "half": "over 1e21"}, "with_1e20_defects_per_cm3": {"fall_at_300_K_percent": 8.7, "added_thermal_resistivity_at_300_K_m_K_per_kW": 7.4, "conductivity_at_300_K_with_part_of_the_scattering_W_per_m_K": {"the change of mass alone": 11.8, "the change of the bonds alone": 12.3}, "other_conductivities_W_per_m_K": {"at 200 K": {"pure": 22.4, "with_defects": 19.1}, "at 400 K": {"pure": 9.29, "with_defects": 8.72}, "at 600 K": {"pure": 6.12, "with_defects": 5.89}, "with boundaries that limit free paths to 20 nm, at 300 K": {"pure": 3.85, "with_defects": 3.57}, "with boundaries that limit free paths to 100 nm, at 300 K": {"pure": 6.41, "with_defects": 5.81}, "with boundaries that limit free paths to 1000 nm, at 300 K": {"pure": 10.1, "with_defects": 9.16}}, "below_which_half_of_the_heat_is_carried_by_relaxation_times_at_300_K": {"frequency_THz": {"pure": 1.6}, "free_path_nm": {"pure": 140}}, "mean_scattering_rates_of_phonons_at_300_K_per_ns": {"0.5 THz": {"by_the_defects": 0.019, "by_their_mass_alone": 0.011, "by_their_bonds_alone": 0.0083, "in_the_pure_crystal": 4.0}, "1 THz": {"by_the_defects": 0.3, "by_their_mass_alone": 0.2, "by_their_bonds_alone": 0.13, "in_the_pure_crystal": 14}, "1.5 THz": {"by_the_defects": 1.7, "by_their_mass_alone": 1.3, "by_their_bonds_alone": 0.71, "in_the_pure_crystal": 30}, "2 THz": {"by_the_defects": 6.6, "by_their_mass_alone": 6.5, "by_their_bonds_alone": 2.5, "in_the_pure_crystal": 52}, "3 THz": {"by_the_defects": 39, "by_their_mass_alone": 35, "by_their_bonds_alone": 19, "in_the_pure_crystal": 110}, "4 THz": {"by_the_defects": 45, "by_their_mass_alone": 32, "by_their_bonds_alone": 29, "in_the_pure_crystal": 190}}}, "lowest_resonance": "none up to 4.8 THz, below which over 90% of the pure crystal's heat is carried", "the_guest's_neighbours": [{"to": "2 O", "distance_Å": 2.1, "stretching_constant_eV_per_Å2": 10.3}, {"to": "2 O", "distance_Å": 2.14, "stretching_constant_eV_per_Å2": 8.2}, {"to": "2 O", "distance_Å": 2.17, "stretching_constant_eV_per_Å2": 6.7}], "In's_neighbours_in_the_pure_crystal": [{"to": "2 O", "distance_Å": 2.14, "stretching_constant_eV_per_Å2": 6.1}, {"to": "2 O", "distance_Å": 2.21, "stretching_constant_eV_per_Å2": 3.6}, {"to": "2 O", "distance_Å": 2.23, "stretching_constant_eV_per_Å2": 3.3}], "principal_stiffnesses_against_moving_that_atom_alone_eV_per_Å2": {"Bi": [26.2, 29.3, 32.4], "In in the pure crystal": [12.9, 16.6, 19.3]}}, "HSE06": {"mean_conductivity_at_300_K_without_free_carriers_W_per_m_K": {"pure": 12.3, "1e17 per cm³": 12.3, "1e18 per cm³": 12.3, "1e19 per cm³": 12.2, "1e20 per cm³": 11.3, "1e21 per cm³": 7.78}, "defects_per_cm3_that_lower_it_by": {"a tenth": 1.2e+20, "half": "over 1e21"}, "with_1e20_defects_per_cm3": {"fall_at_300_K_percent": 8.5, "added_thermal_resistivity_at_300_K_m_K_per_kW": 7.5, "conductivity_at_300_K_with_part_of_the_scattering_W_per_m_K": {"the change of mass alone": 11.4, "the change of the bonds alone": 11.7}, "other_conductivities_W_per_m_K": {"at 200 K": {"pure": 21.1, "with_defects": 18.2}, "at 400 K": {"pure": 8.93, "with_defects": 8.39}, "at 600 K": {"pure": 5.99, "with_defects": 5.77}, "with boundaries that limit free paths to 20 nm, at 300 K": {"pure": 3.85, "with_defects": 3.57}, "with boundaries that limit free paths to 100 nm, at 300 K": {"pure": 6.29, "with_defects": 5.71}, "with boundaries that limit free paths to 1000 nm, at 300 K": {"pure": 9.77, "with_defects": 8.85}}, "below_which_half_of_the_heat_is_carried_by_relaxation_times_at_300_K": {"frequency_THz": {"pure": 1.6}, "free_path_nm": {"pure": 130}}, "mean_scattering_rates_of_phonons_at_300_K_per_ns": {"0.5 THz": {"by_the_defects": 0.019, "by_their_mass_alone": 0.01, "by_their_bonds_alone": 0.0094, "in_the_pure_crystal": 4.2}, "1 THz": {"by_the_defects": 0.31, "by_their_mass_alone": 0.18, "by_their_bonds_alone": 0.15, "in_the_pure_crystal": 14}, "1.5 THz": {"by_the_defects": 1.6, "by_their_mass_alone": 1.2, "by_their_bonds_alone": 0.79, "in_the_pure_crystal": 32}, "2 THz": {"by_the_defects": 6.4, "by_their_mass_alone": 5.9, "by_their_bonds_alone": 2.7, "in_the_pure_crystal": 55}, "3 THz": {"by_the_defects": 44, "by_their_mass_alone": 35, "by_their_bonds_alone": 23, "in_the_pure_crystal": 120}, "4 THz": {"by_the_defects": 51, "by_their_mass_alone": 32, "by_their_bonds_alone": 35, "in_the_pure_crystal": 210}}}, "lowest_resonance": "none up to 4.8 THz, below which over 90% of the pure crystal's heat is carried", "the_guest's_neighbours": [{"to": "2 O", "distance_Å": 2.08, "stretching_constant_eV_per_Å2": 10.7}, {"to": "2 O", "distance_Å": 2.12, "stretching_constant_eV_per_Å2": 8.6}, {"to": "2 O", "distance_Å": 2.15, "stretching_constant_eV_per_Å2": 7.0}], "In's_neighbours_in_the_pure_crystal": [{"to": "2 O", "distance_Å": 2.13, "stretching_constant_eV_per_Å2": 5.9}, {"to": "2 O", "distance_Å": 2.21, "stretching_constant_eV_per_Å2": 3.4}, {"to": "2 O", "distance_Å": 2.22, "stretching_constant_eV_per_Å2": 3.3}], "principal_stiffnesses_against_moving_that_atom_alone_eV_per_Å2": {"Bi": [27.9, 30.9, 34.4], "In in the pure crystal": [12.9, 16.7, 19.6]}}, "PBEsol": {"mean_conductivity_at_300_K_without_free_carriers_W_per_m_K": {"pure": 12.2, "1e17 per cm³": 12.2, "1e18 per cm³": 12.2, "1e19 per cm³": 12.1, "1e20 per cm³": 11.1, "1e21 per cm³": 7.62}, "defects_per_cm3_that_lower_it_by": {"a tenth": 1.2e+20, "half": "over 1e21"}, "with_1e20_defects_per_cm3": {"fall_at_300_K_percent": 8.8, "added_thermal_resistivity_at_300_K_m_K_per_kW": 7.9, "conductivity_at_300_K_with_part_of_the_scattering_W_per_m_K": {"the change of mass alone": 11.2, "the change of the bonds alone": 11.7}, "other_conductivities_W_per_m_K": {"at 200 K": {"pure": 21.1, "with_defects": 18.0}, "at 400 K": {"pure": 8.81, "with_defects": 8.26}, "at 600 K": {"pure": 5.85, "with_defects": 5.62}, "with boundaries that limit free paths to 20 nm, at 300 K": {"pure": 3.67, "with_defects": 3.39}, "with boundaries that limit free paths to 100 nm, at 300 K": {"pure": 6.1, "with_defects": 5.52}, "with boundaries that limit free paths to 1000 nm, at 300 K": {"pure": 9.62, "with_defects": 8.67}}, "below_which_half_of_the_heat_is_carried_by_relaxation_times_at_300_K": {"frequency_THz": {"pure": 1.5}, "free_path_nm": {"pure": 130}}, "mean_scattering_rates_of_phonons_at_300_K_per_ns": {"0.5 THz": {"by_the_defects": 0.022, "by_their_mass_alone": 0.012, "by_their_bonds_alone": 0.01, "in_the_pure_crystal": 4.2}, "1 THz": {"by_the_defects": 0.35, "by_their_mass_alone": 0.22, "by_their_bonds_alone": 0.16, "in_the_pure_crystal": 14}, "1.5 THz": {"by_the_defects": 1.9, "by_their_mass_alone": 1.5, "by_their_bonds_alone": 0.86, "in_the_pure_crystal": 31}, "2 THz": {"by_the_defects": 8.0, "by_their_mass_alone": 7.8, "by_their_bonds_alone": 3.1, "in_the_pure_crystal": 56}, "3 THz": {"by_the_defects": 46, "by_their_mass_alone": 36, "by_their_bonds_alone": 23, "in_the_pure_crystal": 120}, "4 THz": {"by_the_defects": 47, "by_their_mass_alone": 31, "by_their_bonds_alone": 31, "in_the_pure_crystal": 190}}}, "lowest_resonance": "none up to 4.6 THz, below which over 90% of the pure crystal's heat is carried", "the_guest's_neighbours": [{"to": "2 O", "distance_Å": 2.11, "stretching_constant_eV_per_Å2": 9.5}, {"to": "2 O", "distance_Å": 2.15, "stretching_constant_eV_per_Å2": 7.6}, {"to": "2 O", "distance_Å": 2.18, "stretching_constant_eV_per_Å2": 6.3}], "In's_neighbours_in_the_pure_crystal": [{"to": "2 O", "distance_Å": 2.14, "stretching_constant_eV_per_Å2": 5.8}, {"to": "2 O", "distance_Å": 2.21, "stretching_constant_eV_per_Å2": 3.5}, {"to": "2 O", "distance_Å": 2.23, "stretching_constant_eV_per_Å2": 3.3}], "principal_stiffnesses_against_moving_that_atom_alone_eV_per_Å2": {"Bi": [24.4, 27.3, 30.3], "In in the pure crystal": [12.3, 15.7, 18.3]}}}, "agreement": "At 300 K, 1e20 of these defects per cm³ lower the mean conductivity by 8.7% in r²SCAN, 8.5% in HSE06 and 8.8% in PBEsol. So the methods agree closely on the added resistivity, whose largest value is 1.07 times the smallest. Beside that of the In that it replaces, the guest's mean stiffness is 80% higher in r²SCAN, 89% higher in HSE06 and 77% higher in PBEsol. In every method the change of mass alone scatters more than that of the bonds. None of them has a resonance in the range that was searched.", "structure": {"host": {"cell_in_Å": {"r²SCAN": {"a": 10.176}, "HSE06": {"a": 10.151}, "PBEsol": {"a": 10.17}}, "sites_in_r²SCAN": [["In", "8a", 0.0, 0.0, 0.0], ["In", "24d", 0.2838, 0.0, 0.25], ["O", "48e", 0.0954, 0.1402, 0.6321]], "starting_structure": "a measured one from the Crystallography Open Database"}, "the_guest's_place_in_r²SCAN_as_fractions_of_the_cell": [0.286, 0.0, 0.25], "nearby_atoms_in_r²SCAN_in_Å_from_the_guest_with_x_along_a_and_y_in_the_plane_of_a_and_b": [["Bi", 0.0, 0.0, 0.0], ["O", -1.53, 0.94, 1.09], ["O", -1.53, -0.94, -1.09], ["O", 0.69, 1.3, -1.55], ["O", 0.69, -1.3, 1.55], ["O", 1.19, -1.4, -1.16], ["O", 1.19, 1.4, 1.16], ["In", 2.21, 0.0, -2.59], ["In", 2.21, 0.0, 2.59], ["In", 2.22, 2.58, -0.36], ["In", 2.22, -2.58, 0.36], ["In", -0.39, 2.24, 2.6], ["In", -0.39, -2.24, -2.6]]}, "notes": {"on all the methods": ["These values are for this defect alone, spread at random, with no clusters or precipitates. The higher concentrations may be far more than the crystal can dissolve.", "A charged defect comes with free carriers or with other defects that balance its charge, and their own scattering is left out, as is any heat that carriers conduct. For a shallow dopant, the free carriers can scatter more than the dopant does.", "The charge's pull on the ions is included only within the supercell. In 16 tests in r²SCAN, carrying it on to 11 Å by Coulomb's law typically raised the added resistivity by about 10% (from −4 to +21%), so it's probably a little low here, unless other charges screen that pull. The rates at the lowest frequencies typically rose by half, and at most nearly threefold, while some others fell. In 56 more tests it moved the lowest resonance by over 10% in about a tenth, and at most by a factor of two.", "Spin–orbit coupling is left out.", "In r²SCAN, the added resistivity at 1e20 per cm³ changes by 3% without the finest mesh of wavevectors, by relaxation times, and by 4.3% if the second neighbours' own force constants come from the strain alone.", "The pure crystal's own force constants and scattering rates were calculated once beforehand, in 3,267 core-hours, which the runs below leave out.", "VASP prints its BRMIX warning once in a charged cell's first, rough run, since that starts from neutral atoms' density. That one is harmless."]}, "run_times": ["r²SCAN relaxation in VASP (80 atoms): 549 s on 16 vCPUs (AMD EPYC).", "r²SCAN force constants in VASP, 3 runs (80 atoms): 666 to 2,517 s each on 16 vCPUs (AMD EPYC).", "the change in the force constants, and the supercell's stability, 4 runs: 2 to 4 s each on 4 vCPUs (AMD EPYC, Intel Xeon).", "r²SCAN relaxation in VASP (160 atoms): 3,261 s on 32 vCPUs (AMD EPYC).", "r²SCAN force constants in VASP, 4 runs (160 atoms): 2,113 to 5,580 s each on 32 vCPUs (AMD EPYC, Intel Xeon).", "the T-matrix, and the Boltzmann equation in phono3py, 3 runs: 207 to 496 s each on 16 vCPUs (AMD EPYC).", "the scattering's phase shifts, for any resonances, 3 runs: 96 to 111 s each on 16 vCPUs (AMD EPYC).", "HSE06 relaxation in VASP (80 atoms): 1,458 s on 32 vCPUs (AMD EPYC).", "HSE06 force constants in VASP, 4 runs (80 atoms): 1,374 to 1,921 s each on 32 vCPUs (AMD EPYC, Intel Xeon).", "PBEsol relaxation in VASP (80 atoms): 237 s on 16 vCPUs (AMD EPYC).", "PBEsol force constants in VASP (80 atoms): 1,037 s on 16 vCPUs (Intel Xeon)."]}